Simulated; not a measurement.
{"formula": "CaSn(PO4)2", "space_group": "C2/m", "property": "Seebeck coefficient against doping and temperature", "of": {"carriers": "holes"}, "method": {"name": "Boltzmann equation at a constant relaxation time, on HSE06's bands with spin–orbit coupling, as our own script fitted them to its levels and r²SCAN's", "program": "The DFT code and BoltzTraP2 26.3.1", "known_error": "In our only tests with gaps over 1 eV in r²SCAN, on three oxides and TiCoSb, whose gaps reach 2.2 eV, it fell short of all 14 measured coefficients, typically by a third."}, "notes": ["BoltzTraP2 interpolated the bands from 294 k-points that symmetry leaves distinct, and misses further points near the edges by about 1 meV.", "Each mass is that of one parabolic band with as many holes and the same conductivity or Seebeck coefficient.", "While one sign of carrier conducts, the coefficient depends on how the relaxation time changes with energy, and not on its length. The second set of values has scattering in proportion to the density of states, which in doped crystals missed measurements by more, nearly always falling short, and sometimes had the wrong sign.", "The highest power factor is sought among the dopings of 10¹⁷ to 10²¹ per cm³ that give the coefficient the carriers' own sign, and leave the Fermi level within 0.5 eV of the gap.", "Doping only moves the Fermi level in the static crystal's bands, which is crude at 10²¹ per cm³. Phonon drag and polarons are left out, and whether the crystal can be so doped or so heated isn't calculated.", "The remaining notes are on the crystal's structure and ground state.", "The gap in r²SCAN is typically 20 to 30% too narrow, by our tests."], "caution": "Some of these results are doubtful; see the notes after them.", "structure": {"cell": {"a": 7.995, "b": 5.278, "c": 7.177, "beta": 91.45}, "sites": [["Ca", "2a", 0, 0, 0], ["Sn", "2c", 0, 0, 0.5], ["P", "4i", 0.3613, 0, 0.7274], ["O", "4i", 0.247, 0, 0.5527], ["O", "4i", 0.2791, 0, 0.9124], ["O", "8j", 0.0257, 0.2588, 0.2861]], "relaxed_in": "r²SCAN", "starting_structure": "a calculated one, made by putting other elements into a structure from the Materials Project or the Crystallography Open Database and relaxing it with the learned potential PET-OMat"}, "values": {"net_doping_per_cm3": [1e+18, 1e+19, 1e+20, 1e+21], "seebeck_coefficient_microvolt_per_K": {"300 K": [678, 480, 285, 106], "600 K": [745, 547, 349, 153], "900 K": [776, 577, 379, 180]}, "seebeck_coefficient_with_scattering_by_density_of_states_microvolt_per_K": {"300 K": [617, 420, 232, 85], "600 K": [712, 513, 317, 130], "900 K": [750, 552, 354, 158]}, "seebeck_coefficient_by_axis_microvolt_per_K": {"best conducting": {"300 K": [683, 485, 290, 111], "600 K": [756, 558, 360, 166], "900 K": [790, 592, 393, 195]}, "second": {"300 K": [678, 480, 285, 102], "600 K": [736, 538, 339, 138], "900 K": [758, 559, 360, 157]}, "third": {"300 K": [616, 418, 222, 45], "600 K": [690, 492, 295, 112], "900 K": [773, 575, 380, 210]}}, "conductivity_over_relaxation_time_1e18_per_ohm_m_s": {"300 K": [0.013, 0.13, 1.2, 11], "600 K": [0.011, 0.11, 1.1, 9.8], "900 K": [0.009, 0.09, 0.89, 8.2]}, "conductivity_over_relaxation_time_by_axis_1e18_per_ohm_m_s": {"best conducting": {"300 K": [0.018, 0.18, 1.8, 17], "600 K": [0.017, 0.17, 1.7, 16], "900 K": [0.015, 0.15, 1.5, 14]}, "second": {"300 K": [0.018, 0.18, 1.8, 16], "600 K": [0.015, 0.15, 1.5, 13], "900 K": [0.012, 0.12, 1.1, 10]}, "third": {"300 K": [0.0016, 0.016, 0.14, 0.7], "600 K": [0.00081, 0.0081, 0.078, 0.53], "900 K": [0.00058, 0.0058, 0.057, 0.47]}}, "fermi_level_below_the_valence_band_top_eV": {"300 K": [-0.14, -0.08, -0.01, 0.08], "600 K": [-0.33, -0.21, -0.09, 0.05], "900 K": [-0.55, -0.37, -0.19, 0.01]}, "conductivity_mass_in_electron_masses": {"300 K": [2.2, 2.2, 2.3, 2.5], "600 K": [2.6, 2.6, 2.6, 2.9], "900 K": [3.1, 3.1, 3.2, 3.4]}, "seebeck_mass_in_electron_masses": {"300 K": [4.2, 4.2, 4.2, 3.8], "600 K": [3.5, 3.5, 3.5, 3.1], "900 K": [3.0, 3.0, 2.9, 2.7]}, "highest_power_factor_over_relaxation_time_1e10_W_per_m_K2_s": {"300 K": 15, "600 K": 24, "900 K": 27}, "doping_at_that_power_factor_per_cm3": {"300 K": 5e+20, "600 K": 7e+20, "900 K": 9e+20}, "seebeck_coefficient_at_that_power_factor_microvolt_per_K": {"300 K": 159, "600 K": 182, "900 K": 190}, "gap_of_these_bands_eV": 5.5}, "ground_state": {"method": "r²SCAN", "program": "dft", "energy_above_hull_meV_per_atom": 2, "magnetic_order": "none"}, "notes_on_the_results": {"notes": ["The bands are r²SCAN's, corrected by a fit to HSE06's own levels at 49 k-points. Near the edges the fit misses a point that is left out of it by about 3 meV, on average.", "The bands have a gap of 5.50 eV, against a gap of 4.36 eV in r²SCAN with spin–orbit coupling.", "Within 0.3 eV of their top, the valence bands have maxima at the zone-boundary point k = (1, 0, 0) (one valley) and at the zone-boundary point k = (0, 0, 0.5) (one valley, 0.01 eV lower). Here k is in the reciprocal axes of the conventional cell. Valleys with a barrier of under 15 meV between them count as one.", "The values without an axis are for grains of all orientations side by side. In so low a symmetry the axes are the conductivity's principal ones, which are found anew at each doping and temperature. It can conduct under 5% as well along the third as it does at best, so the coefficient there is of little use."]}, "run_times": {"this_property": ["r²SCAN+SOC single point with band energies, 5 runs (12 atoms, 60 k-points): from 11 s (bands at 13 k-points) to 22 s (bands at 102 k-points) on 16 vCPUs (AMD EPYC), summing to 88 s.", "Gaussian-process model of a hybrid's correction to the bands, 3 runs: 2 s each on 4 vCPUs (AMD EPYC), summing to 6 s.", "HSE06+SOC single point with band energies, 2 runs (12 atoms, 36 k-points, light settings): 52 s (bands at 16 k-points) and 61 s (bands at 20 k-points) on 16 vCPUs (AMD EPYC).", "BoltzTraP2, band interpolation and Boltzmann transport (12 atoms, 7 bands, 294 irreducible k-points): 12 s on 4 vCPUs (AMD EPYC).", "BoltzTraP2, band interpolation and search for valleys (12 atoms, 7 bands, 294 irreducible k-points): 5 s on 4 vCPUs (AMD EPYC).", "Together these used 55 vCPU-minutes."]}}